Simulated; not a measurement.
{"formula": "K2TiTeSe2", "space_group": "Cmcm", "property": "orbital make-up of the electronic states", "method": {"name": "r²SCAN+rVV10, with Löwdin's projections of the states", "program": "our DFT code", "known_error": "In our tests on 61 crystals, our DFT code and VASP agreed within 0.05 eV on a centre and 1 point on a share nine times in ten, but another choice of orbitals often changes a share by 10 to 60% of itself, and typically moves a centre by 0.1 eV, or by 0.3 for an early metal's d and 0.7 for a metal's p."}, "notes": ["Our DFT code projects the states on free atoms' orbitals, made orthogonal by Löwdin's method, and our own script averages over energy, so counts and shares are approximate.", "A shell's centre is the mean energy of the middle 80% of its filled states, over all its element's atoms, and its marks are the means around their 10% and 90% points. Its count includes its share of the bonds, so a formally empty shell has one too.", "Energies are from the valence-band top, and states are counted down to −17 eV. A shell may have gaps between its marks, so its centre is a mean and needn't be a level. Weight in a distant band can pull a mark far out, and the centre too.", "The shares of the highest filled and the lowest empty state are means over any states that are degenerate with them. Those within 0.3 eV can differ, since a flatter band nearby can outweigh that state.", "The rest of the states lies in shells that aren't named, such as most elements' outer s, or in no orbital, as between the atoms. Most metals' empty p shells aren't projected on, so their neighbours' counts and shares take in part of that weight.", "These states are calculated without spin–orbit coupling, which would split Se 4p and Te 5p.", "The remaining notes are on the crystal's structure and ground state.", "Without spin–orbit coupling, a narrow gap in r²SCAN+rVV10 of a compound of Sb, Te, Hg or Tl can be too wide as well as too narrow."], "values": {"filled_shells": {"K 3p": {"electrons_per_atom": 6.0, "centre_eV": -14.01, "lower_mark_eV": -14.1, "upper_mark_eV": -13.9}, "Ti 3d": {"electrons_per_atom": 2.7, "centre_eV": -2.3, "lower_mark_eV": null, "upper_mark_eV": -0.9}, "Te 5s": {"electrons_per_atom": 1.8, "centre_eV": -10.02, "lower_mark_eV": -10.1, "upper_mark_eV": -9.8}, "Te 5p": {"electrons_per_atom": 4.8, "centre_eV": -1.45, "lower_mark_eV": -2.5, "upper_mark_eV": -0.6}, "Se 4p": {"electrons_per_atom": 4.8, "centre_eV": -2.44, "lower_mark_eV": -3.8, "upper_mark_eV": -0.8}}, "shares_within_0.3_eV_of_the_valence_band_top_percent": {"Te 5p": 57, "Se 4p": 37, "Ti 3d": 4, "the rest": 2}, "shares_within_0.3_eV_of_the_conduction_band_bottom_percent": {"Ti 3d": 83, "Se 4p": 8, "Te 5p": 2, "the rest": 6}, "shares_of_the_highest_filled_state_percent": {"Te 5p": 60, "Se 4p": 37, "Ti 3d": 1, "the rest": 2}, "shares_of_the_lowest_empty_state_percent": {"Ti 3d": 85, "Se 4p": 5, "Te 5p": 2, "the rest": 8}}, "structure": {"cell": {"a": 11.801, "b": 9.223, "c": 6.783}, "sites": [["K", "8g", 0.1634, 0.1842, 0.25], ["Ti", "4c", 0, 0.5761, 0.25], ["Te", "4c", 0, 0.855, 0.25], ["Se", "8e", 0.3542, 0, 0]], "relaxed_in": "r²SCAN+rVV10", "starting_structure": "a calculated one from the Open Quantum Materials Database"}, "ground_state": {"method": "r²SCAN+rVV10", "program": "our DFT code", "energy_above_hull_meV_per_atom": 0, "magnetic_order": "none"}, "notes_on_the_results": {"notes": ["Part of Ti 3d lies far down, among the s bands, which pull its lower mark down to −5.7 eV, so that isn't given as a value.", "The highest energy at which K 3p holds most of the states is −13.88 eV, and the next band begins 0.65 eV above that.", "The remaining notes are on the crystal's structure and ground state.", "The crystal's relaxation began in space group C2/c with 12 atoms in the primitive cell, and ended within 0.03 Å of the higher symmetry of space group Cmcm."]}, "run_times": {"this_property": ["Our DFT code, r²SCAN+rVV10 single point with density of states (12 atoms, 80 k-points, 8×8×8 k-mesh for the density of states): 61 s on 16 vCPUs (Intel Xeon)."]}}